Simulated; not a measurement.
{"formula": "ReBr4", "space_group": "C2/m", "property": "refractive index and optical absorption", "method": {"name": "r²SCAN+rVV10 by independent particles, moved to HSE06's gap, without excitons, local fields, phonons or spin–orbit coupling", "program": "dft", "known_error": "We have no test on magnets, and in our tests on 54 other crystals with direct gaps over 1.2 eV, it missed the refractive index measured below the gap by 3% on average."}, "notes": ["In a magnet one shift for all transitions is crude, and those within an ion's own shell, which colour many such crystals, are missing. Local fields would lower the index and the absorption most for light polarised perpendicular to its chains. If p, d or f levels of Re form a band edge, spin–orbit coupling mixes them, which can brighten a weak or forbidden transition, though not one that parity forbids, and can shrink the spread between polarisations.", "Spin–orbit coupling, which is left out, may change the gap and this spectrum.", "The onsets share the error of HSE06's gap. In our one test on a magnet of a 4d or 5d metal HSE06's gap was about 2 eV wider than the measured one, and in 44 magnetic insulators of 3d metals it missed by 0.7 eV on average.", "The remaining notes are on the crystal's structure and ground state.", "Without a U, the gap in r²SCAN+rVV10 of a compound with moments on an open d shell can be several times too narrow.", "With spin–orbit coupling a gap in r²SCAN+rVV10 is usually too narrow, so it needn't be nearer the real one than the gap without.", "The magnetic orders were compared without spin–orbit coupling, which is strong on Re, and can change which is lowest.", "r²SCAN+rVV10 can choose the wrong magnetic order, or give one to a crystal that really has none."], "caution": "The crystal's structure or ground state is in some doubt; see the notes after the results.", "structure": {"cell": {"a": 12.274, "b": 6.754, "c": 8.474, "beta": 130.45}, "sites": [["Re", "4g", 0, 0.2046, 0], ["Br", "4i", 0.2191, 0, 0.186], ["Br", "4i", 0.3189, 0, 0.845], ["Br", "8j", 0.0221, 0.2373, 0.3079]], "relaxed_in": "r²SCAN+rVV10", "starting_structure": "a calculated one, made by putting other elements into a structure from the Materials Project or the Crystallography Open Database and relaxing it with the learned potential PET-OMat"}, "values": {"refractive_index_at_long_wavelengths": 2.69, "electronic_permittivity": 7.25, "refractive_index_at_589_nm": 4.39, "refractive_index_at_589_nm_by_polarisation": {"perpendicular to the bc plane": 2.59, "along c": 4.37, "along b": 5.66}, "birefringence_at_long_wavelengths": 0.462, "birefringence_at_589_nm": 3.067, "abbe_number": null, "onset_of_direct_absorption_at_1_per_μm_eV": 1.83, "onset_above_band_gap_eV": 0.16, "onset_of_direct_absorption_at_10_per_μm_eV": 2.04, "direct_absorption_at_589_nm_per_μm": 23, "efficiency_of_an_ideal_solar_cell_0.5_μm_thick_by_direct_absorption_percent": 24.0}, "ground_state": {"method": "r²SCAN+rVV10", "program": "dft", "energy_above_hull_meV_per_atom": 14, "magnetic_order": "antiferromagnetic"}, "notes_on_the_results": {"notes": ["Every transition is moved up by 0.63 eV, which makes the least direct gap 1.77 eV, as in HSE06. The band gap in HSE06 is 1.67 eV, and without phonons nothing is absorbed between the two.", "The transition across r²SCAN+rVV10's least direct gap, at Γ, is forbidden or nearly so: its Kane energy 2|p|²/m is under 0.01 eV. The first transition at that point whose mean Kane energy is 1 eV or more lies 2.04 eV higher.", "Some polarisation reaches 1 per μm at 1.81 eV, and at 1.91 eV all of them do, a spread of 0.10 eV. The first polarisation lies along b and the last at 5° from c, 90° apart.", "Up to 9 eV, the mean ε₂, smoothed by 0.1 eV, has peaks of 10 at 2.2 eV, 4.9 at 3.9 eV and 7.2 at 6.1 eV.", "Light of 589 nm lies above the direct gap, so the index there is the real part of a complex one, which we haven't tested and which can change fast with the wavelength. The mean index doesn't rise from 656 nm to 486, where it is 3.58 and 2.11, so it has no Abbe number.", "Sunlight (AM1.5G) offers 23.5 mA/cm² above the band gap of 1.67 eV, of which a film 500 nm thick on a mirror, with no reflection at its front, absorbs 19.1 by direct transitions. With only the radiative loss of a perfect absorber with that gap, a film's efficiency would be 24.0%.", "The remaining notes are on the crystal's structure and ground state.", "The crystal lies 14 meV per atom above another structure of this formula, one built by analogy with a form of ReCl₄, in space group P2/c."]}, "run_times": {"this_property": ["HSE06 single point with band energies (10 atoms, 3×3×3 k-mesh, bands at 7 k-points, spin-polarised): 54 s on 16 vCPUs (AMD EPYC).", "r²SCAN+rVV10 single point with independent-particle optics (10 atoms, 192 k-points, 96-point k-mesh for the optics, 102 bands, k·p interpolation between the k-points, spin-polarised): 56 s on 16 vCPUs (Intel Xeon).", "r²SCAN+rVV10 single point with independent-particle optics (10 atoms, 192 k-points, 1 k-point for the optics, 26 empty bands, spin-polarised): 54 s on 16 vCPUs (Intel Xeon).", "Together these used 44 vCPU-minutes."]}}